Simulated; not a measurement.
{"formula": "Eu2YbTaO6", "space_group": "C2/m", "property": "band gap", "method": {"name": "HSE06, without phonons or spin–orbit coupling", "program": "our DFT code", "known_error": "In our tests on three rock-salt chalcogenides of divalent europium, HSE06's gap was 1 to 1.5 eV narrower than the measured one, and we have no test on its other compounds."}, "notes": ["With divalent europium this gap depends on the code: VASP's is usually about 0.3 eV narrower than our DFT code's.", "HSE06 with spin–orbit coupling isn't set up here for magnets.", "Spin–orbit coupling, which is left out, splits a partly filled f shell, and may change this gap markedly.", "Coordinates of k are in the reciprocal axes of the conventional cell.", "The remaining notes are on the crystal's structure and ground state.", "r²SCAN can make the volume of a compound of divalent Eu 5% too small. r²SCAN binds trivalent Yb too weakly, by about 0.6 eV for each Yb atom beyond its usual error, and divalent YbCl₂ by 0.4, in our tests against measurement. It also puts Yb's filled 4f levels too high, which narrows the gap of a compound of divalent Yb or closes it.", "r²SCAN can give a metal moments that are too large, or that the real one lacks, and can choose the wrong order."], "caution": "The crystal's structure or ground state is in some doubt; see the notes after the results.", "structure": {"cell": {"a": 9.956, "b": 5.796, "c": 5.831, "beta": 124.69}, "sites": [["Eu", "4i", 0.2477, 0, 0.7283], ["Yb", "2a", 0, 0, 0], ["Ta", "2d", 0, 0.5, 0.5], ["O", "4i", 0.2689, 0, 0.1648], ["O", "8j", 0.0597, 0.2605, 0.3274]], "relaxed_in": "r²SCAN", "starting_structure": "a calculated one from the Alexandria database"}, "values": {"band_gap_eV": 1.37, "gap_type": "direct", "valence_top_at": "zone-boundary point k = (0.5, 0.5, 0)", "conduction_bottom_at": "zone-boundary point k = (0.5, 0.5, 0)", "least_direct_gap_eV": 1.37, "band_gap_with_spin_orbit_eV": null}, "ground_state": {"method": "r²SCAN", "program": "our DFT code", "energy_above_hull_meV_per_atom": 18, "band_gap_eV": 0.0, "band_gap_with_spin_orbit_eV": 0.0, "magnetic_order": "ferrimagnetic", "kind_of_order_is_decided_in_this_method": false}, "notes_on_the_results": {"notes": ["Both edges belong to the majority spin.", "The conduction bands are as low at the zone-boundary point k = (0, 0, 0.5), to within 0.01 eV.", "The structure was relaxed as a metal's, since r²SCAN leaves it no gap.", "The remaining notes are on the crystal's structure and ground state.", "The crystal lies 18 meV per atom above another structure of this formula, one built by analogy with a form of Sr₂YbTaO₆, in space group P2_1/c.", "The magnetic order is undecided, since the lowest states are too close to rank with confidence.", "r²SCAN puts europium's filled 4f states too high, which often closes a gap, and then makes its magnetic order unreliable. In that functional the crystal's electrons nearly fill whole bands, so the real one may well be a semiconductor.", "Spin–orbit coupling takes the ground state's density of states at the Fermi level from 1.17 to 1.45 per eV per atom. So large a change may come from a sharp peak, and is then unreliable."]}, "run_times": {"this_property": ["Our DFT code, HSE06 single point with band energies (10 atoms, 5×5×5 k-mesh, bands at 8 k-points, spin-polarised): 6.2 min on 16 vCPUs (Intel Xeon)."]}}